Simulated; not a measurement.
{"formula": "CaMoO3", "space_group": "Pnma", "property": "shifts of the vibrations at Γ with pressure", "method": {"name": "harmonic modes at Γ, from force constants by displacements in r²SCAN+U, in cells with 2% less and more volume, with the shape and atoms relaxed, in the same magnetic order", "program": "The DFT code, with our own scripts for the modes and their slopes", "known_error": "We haven't tested a magnet's slopes against measurement, but in 14 insulators without moments, half of 62 measured slopes, all under 10 cm⁻¹ per GPa, were met within 0.4."}, "notes": ["A Grüneisen parameter is −d ln ν/d ln V, and a slope is that times the frequency over the bulk modulus, both at zero pressure and 0 K.", "In our tests, two codes' Grüneisen parameters differed by up to 0.15 for lines above 170 cm⁻¹, and mostly by up to 0.4 for those from 90 to 150, and none under 90 was compared. For a line near 90 cm⁻¹ that pressure softens fast, they were −5.9 and −4.4.", "Polar modes are taken at their transverse frequencies.", "The remaining notes are on the crystal's structure and ground state.", "A real form can lie above another if it is made at high pressure or temperature. DFT can also misrank two forms, as r²SCAN puts rutile above anatase, and hcp Co above bcc.", "The gap in r²SCAN+U may be too narrow, but a U on Mo or W can also open a gap in a crystal that is really a metal.", "r²SCAN+U can choose the wrong magnetic order, or give one to a crystal that really has none."], "caution": "The crystal's structure or ground state is in some doubt; see the notes after the results.", "structure": {"cell": {"a": 5.666, "b": 7.728, "c": 5.479}, "sites": [["Ca", "4c", 0.054, 0.25, 0.4831], ["Mo", "4a", 0, 0, 0], ["O", "4c", 0.47, 0.25, 0.5969], ["O", "8d", 0.2102, 0.5517, 0.6932]], "relaxed_in": "r²SCAN+U (U = 2.7 eV on Mo)", "starting_structure": "a measured one from the Crystallography Open Database"}, "values": {"highest_mode_slope_cm-1_per_GPa": 4.6, "highest_mode_gruneisen_parameter": 1.05, "least_gruneisen_parameter_of_modes_from_50_cm-1": 0.34, "modes": [{"frequency_cm-1": 101, "symmetry": "Au", "allowed_in": "neither Raman nor infrared", "gruneisen_parameter": 1.2, "slope_cm-1_per_GPa": 0.7, "kinetic_energy_and_motion": "Mo 54%, O 25%, Ca 21%"}, {"frequency_cm-1": 131, "symmetry": "B2u", "allowed_in": "infrared", "gruneisen_parameter": 1.6, "slope_cm-1_per_GPa": 1.2, "kinetic_energy_and_motion": "Mo 67%, O 29%"}, {"frequency_cm-1": 144, "symmetry": "Au", "allowed_in": "neither Raman nor infrared", "gruneisen_parameter": 1.4, "slope_cm-1_per_GPa": 1.1, "kinetic_energy_and_motion": "Mo 70%, Ca 22%"}, {"frequency_cm-1": 155, "symmetry": "B3u", "allowed_in": "infrared", "gruneisen_parameter": 1.8, "slope_cm-1_per_GPa": 1.6, "kinetic_energy_and_motion": "Ca 63%, Mo 31%"}, {"frequency_cm-1": 160, "symmetry": "Ag", "allowed_in": "Raman", "gruneisen_parameter": 3.6, "slope_cm-1_per_GPa": 3.2, "kinetic_energy_and_motion": "O 69%, Ca 31%"}, {"frequency_cm-1": 162, "symmetry": "B1u", "allowed_in": "infrared", "gruneisen_parameter": 1.8, "slope_cm-1_per_GPa": 1.6, "kinetic_energy_and_motion": "Ca 61%, Mo 32%"}, {"frequency_cm-1": 168, "symmetry": "Ag", "allowed_in": "Raman", "gruneisen_parameter": 1.3, "slope_cm-1_per_GPa": 1.2, "kinetic_energy_and_motion": "Ca 86%"}, {"frequency_cm-1": 169, "symmetry": "B2g", "allowed_in": "Raman", "gruneisen_parameter": 1.4, "slope_cm-1_per_GPa": 1.4, "kinetic_energy_and_motion": "Ca 87%"}, {"frequency_cm-1": 175, "symmetry": "Au", "allowed_in": "neither Raman nor infrared", "gruneisen_parameter": 1.74, "slope_cm-1_per_GPa": 1.7, "kinetic_energy_and_motion": "Ca 51%, Mo 41%"}, {"frequency_cm-1": 177, "symmetry": "B1g", "allowed_in": "Raman", "gruneisen_parameter": 1.99, "slope_cm-1_per_GPa": 2.0, "kinetic_energy_and_motion": "O 83%, Ca 17%"}, {"frequency_cm-1": 180, "symmetry": "B2u", "allowed_in": "infrared", "gruneisen_parameter": 2.55, "slope_cm-1_per_GPa": 2.6, "kinetic_energy_and_motion": "Ca 65%, Mo 26%"}, {"frequency_cm-1": 180, "symmetry": "B3g", "allowed_in": "Raman", "gruneisen_parameter": 3.06, "slope_cm-1_per_GPa": 3.1, "kinetic_energy_and_motion": "Ca 83%, O 17%"}, {"frequency_cm-1": 205, "symmetry": "B1u", "allowed_in": "infrared", "gruneisen_parameter": 2.48, "slope_cm-1_per_GPa": 2.9, "kinetic_energy_and_motion": "Ca 64%, O 20%, Mo 16%"}, {"frequency_cm-1": 218, "symmetry": "B2g", "allowed_in": "Raman", "gruneisen_parameter": 2.41, "slope_cm-1_per_GPa": 3.0, "kinetic_energy_and_motion": "O 69%, Ca 31%"}, {"frequency_cm-1": 220, "symmetry": "B3u", "allowed_in": "infrared", "gruneisen_parameter": 2.08, "slope_cm-1_per_GPa": 2.6, "kinetic_energy_and_motion": "Ca 40%, O 30%, Mo 30%"}, {"frequency_cm-1": 227, "symmetry": "B1g", "allowed_in": "Raman", "gruneisen_parameter": 1.51, "slope_cm-1_per_GPa": 1.9, "kinetic_energy_and_motion": "Ca 62%, O 38%"}, {"frequency_cm-1": 237, "symmetry": "B3u", "allowed_in": "infrared", "gruneisen_parameter": 1.55, "slope_cm-1_per_GPa": 2.1, "kinetic_energy_and_motion": "Mo 56%, Ca 31%"}, {"frequency_cm-1": 238, "symmetry": "B2g", "allowed_in": "Raman", "gruneisen_parameter": 2.14, "slope_cm-1_per_GPa": 2.9, "kinetic_energy_and_motion": "Ca 73%, O 27%"}, {"frequency_cm-1": 245, "symmetry": "Au", "allowed_in": "neither Raman nor infrared", "gruneisen_parameter": 1.13, "slope_cm-1_per_GPa": 1.6, "kinetic_energy_and_motion": "O 87%"}, {"frequency_cm-1": 251, "symmetry": "Ag", "allowed_in": "Raman", "gruneisen_parameter": 1.94, "slope_cm-1_per_GPa": 2.8, "kinetic_energy_and_motion": "Ca 70%, O 30%"}, {"frequency_cm-1": 257, "symmetry": "B2u", "allowed_in": "infrared", "gruneisen_parameter": 1.36, "slope_cm-1_per_GPa": 2.0, "kinetic_energy_and_motion": "Mo 58%, O 42%"}, {"frequency_cm-1": 268, "symmetry": "B3u", "allowed_in": "infrared", "gruneisen_parameter": 1.46, "slope_cm-1_per_GPa": 2.2, "kinetic_energy_and_motion": "O 75%"}, {"frequency_cm-1": 280, "symmetry": "B1u", "allowed_in": "infrared", "gruneisen_parameter": 1.32, "slope_cm-1_per_GPa": 2.1, "kinetic_energy_and_motion": "O 53%, Mo 33%"}, {"frequency_cm-1": 283, "symmetry": "B3g", "allowed_in": "Raman", "gruneisen_parameter": 0.34, "slope_cm-1_per_GPa": 0.5, "kinetic_energy_and_motion": "O 83%, Ca 17%"}, {"frequency_cm-1": 284, "symmetry": "Ag", "allowed_in": "Raman", "gruneisen_parameter": 1.34, "slope_cm-1_per_GPa": 2.1, "kinetic_energy_and_motion": "O 95%"}, {"frequency_cm-1": 290, "symmetry": "B1u", "allowed_in": "infrared", "gruneisen_parameter": 0.92, "slope_cm-1_per_GPa": 1.5, "kinetic_energy_and_motion": "O 58%, Mo 36%"}, {"frequency_cm-1": 293, "symmetry": "Au", "allowed_in": "neither Raman nor infrared", "gruneisen_parameter": 0.78, "slope_cm-1_per_GPa": 1.3, "kinetic_energy_and_motion": "Mo 77%, O 23%"}, {"frequency_cm-1": 297, "symmetry": "B1u", "allowed_in": "infrared", "gruneisen_parameter": 1.18, "slope_cm-1_per_GPa": 2.0, "kinetic_energy_and_motion": "Mo 51%, O 37%"}, {"frequency_cm-1": 316, "symmetry": "B2u", "allowed_in": "infrared", "gruneisen_parameter": 0.99, "slope_cm-1_per_GPa": 1.8, "kinetic_energy_and_motion": "Mo 76%, O 21%"}, {"frequency_cm-1": 333, "symmetry": "B3u", "allowed_in": "infrared", "gruneisen_parameter": 1.54, "slope_cm-1_per_GPa": 2.9, "kinetic_energy_and_motion": "O 44%, Mo 29%, Ca 27%"}, {"frequency_cm-1": 344, "symmetry": "Ag", "allowed_in": "Raman", "gruneisen_parameter": 2.44, "slope_cm-1_per_GPa": 4.7, "kinetic_energy_and_motion": "O 92%"}, {"frequency_cm-1": 351, "symmetry": "B2g", "allowed_in": "Raman", "gruneisen_parameter": 1.7, "slope_cm-1_per_GPa": 3.4, "kinetic_energy_and_motion": "O 92%"}, {"frequency_cm-1": 351, "symmetry": "B1g", "allowed_in": "Raman", "gruneisen_parameter": 1.63, "slope_cm-1_per_GPa": 3.2, "kinetic_energy_and_motion": "O 81%, Ca 19%"}, {"frequency_cm-1": 352, "symmetry": "B3u", "allowed_in": "infrared", "gruneisen_parameter": 1.04, "slope_cm-1_per_GPa": 2.1, "kinetic_energy_and_motion": "O 63%, Mo 34%"}, {"frequency_cm-1": 353, "symmetry": "Au", "allowed_in": "neither Raman nor infrared", "gruneisen_parameter": 1.66, "slope_cm-1_per_GPa": 3.3, "kinetic_energy_and_motion": "O 59%, Mo 35%"}, {"frequency_cm-1": 364, "symmetry": "B2u", "allowed_in": "infrared", "gruneisen_parameter": 1.36, "slope_cm-1_per_GPa": 2.8, "kinetic_energy_and_motion": "O 85%"}, {"frequency_cm-1": 384, "symmetry": "B1u", "allowed_in": "infrared", "gruneisen_parameter": 1.43, "slope_cm-1_per_GPa": 3.1, "kinetic_energy_and_motion": "O 52%, Mo 41%"}, {"frequency_cm-1": 385, "symmetry": "B3g", "allowed_in": "Raman", "gruneisen_parameter": 1.29, "slope_cm-1_per_GPa": 2.8, "kinetic_energy_and_motion": "O 99%"}, {"frequency_cm-1": 390, "symmetry": "B2g", "allowed_in": "Raman", "gruneisen_parameter": 1.06, "slope_cm-1_per_GPa": 2.3, "kinetic_energy_and_motion": "O 99%"}, {"frequency_cm-1": 391, "symmetry": "B1u", "allowed_in": "infrared", "gruneisen_parameter": 1.52, "slope_cm-1_per_GPa": 3.4, "kinetic_energy_and_motion": "O 80%"}, {"frequency_cm-1": 419, "symmetry": "Ag", "allowed_in": "Raman", "gruneisen_parameter": 0.76, "slope_cm-1_per_GPa": 1.8, "kinetic_energy_and_motion": "O 100%"}, {"frequency_cm-1": 421, "symmetry": "B3u", "allowed_in": "infrared", "gruneisen_parameter": 1.16, "slope_cm-1_per_GPa": 2.8, "kinetic_energy_and_motion": "O 77%, Mo 22%"}, {"frequency_cm-1": 424, "symmetry": "B1u", "allowed_in": "infrared", "gruneisen_parameter": 1.02, "slope_cm-1_per_GPa": 2.4, "kinetic_energy_and_motion": "O 71%, Mo 23%"}, {"frequency_cm-1": 438, "symmetry": "B2g", "allowed_in": "Raman", "gruneisen_parameter": 1.04, "slope_cm-1_per_GPa": 2.6, "kinetic_energy_and_motion": "O 99%"}, {"frequency_cm-1": 480, "symmetry": "B3u", "allowed_in": "infrared", "gruneisen_parameter": 1.12, "slope_cm-1_per_GPa": 3.0, "kinetic_energy_and_motion": "O 74%, Mo 24%"}, {"frequency_cm-1": 503, "symmetry": "Au", "allowed_in": "neither Raman nor infrared", "gruneisen_parameter": 2.14, "slope_cm-1_per_GPa": 6.1, "kinetic_energy_and_motion": "O 94%; stretches Mo–O"}, {"frequency_cm-1": 506, "symmetry": "B2u", "allowed_in": "infrared", "gruneisen_parameter": 2.14, "slope_cm-1_per_GPa": 6.1, "kinetic_energy_and_motion": "O 92%; stretches Mo–O"}, {"frequency_cm-1": 523, "symmetry": "Au", "allowed_in": "neither Raman nor infrared", "gruneisen_parameter": 2.11, "slope_cm-1_per_GPa": 6.2, "kinetic_energy_and_motion": "O 96%; stretches Mo–O"}, {"frequency_cm-1": 531, "symmetry": "B1u", "allowed_in": "infrared", "gruneisen_parameter": 1.83, "slope_cm-1_per_GPa": 5.5, "kinetic_energy_and_motion": "O 96%; stretches Mo–O"}, {"frequency_cm-1": 534, "symmetry": "B2u", "allowed_in": "infrared", "gruneisen_parameter": 1.97, "slope_cm-1_per_GPa": 5.9, "kinetic_energy_and_motion": "O 97%; stretches Mo–O"}, {"frequency_cm-1": 536, "symmetry": "B3u", "allowed_in": "infrared", "gruneisen_parameter": 1.67, "slope_cm-1_per_GPa": 5.0, "kinetic_energy_and_motion": "O 90%; stretches Mo–O"}, {"frequency_cm-1": 606, "symmetry": "B3g", "allowed_in": "Raman", "gruneisen_parameter": 1.9, "slope_cm-1_per_GPa": 6.5, "kinetic_energy_and_motion": "O 100%; stretches Mo–O"}, {"frequency_cm-1": 624, "symmetry": "B1g", "allowed_in": "Raman", "gruneisen_parameter": 1.52, "slope_cm-1_per_GPa": 5.4, "kinetic_energy_and_motion": "O 100%; stretches Mo–O"}, {"frequency_cm-1": 644, "symmetry": "Ag", "allowed_in": "Raman", "gruneisen_parameter": 1.53, "slope_cm-1_per_GPa": 5.6, "kinetic_energy_and_motion": "O 100%; stretches Mo–O"}, {"frequency_cm-1": 736, "symmetry": "B2g", "allowed_in": "Raman", "gruneisen_parameter": 1.07, "slope_cm-1_per_GPa": 4.5, "kinetic_energy_and_motion": "O 100%; stretches Mo–O"}, {"frequency_cm-1": 755, "symmetry": "B1g", "allowed_in": "Raman", "gruneisen_parameter": 1.22, "slope_cm-1_per_GPa": 5.2, "kinetic_energy_and_motion": "O 99%; stretches Mo–O"}, {"frequency_cm-1": 782, "symmetry": "B3g", "allowed_in": "Raman", "gruneisen_parameter": 1.05, "slope_cm-1_per_GPa": 4.6, "kinetic_energy_and_motion": "O 100%; stretches Mo–O"}], "bulk_modulus_GPa": 177, "percent_change_of_axes_for_1_percent_of_volume": {"a": 0.26, "b": 0.34, "c": 0.4}}, "ground_state": {"method": "r²SCAN+U", "program": "dft", "energy_above_hull_meV_per_atom": 6, "magnetic_order": "antiferromagnetic", "kind_of_order_is_decided_in_this_method": false}, "notes_on_the_results": {"notes": ["A separate calculation of its harmonic spectrum, by frozen waves, found no imaginary mode at its own wavevectors.", "The remaining notes are on the crystal's structure and ground state.", "The crystal lies 6 meV per atom above another structure of this formula, one from the Materials Project in space group P2_1/c, which starts out like this one and relaxes to a lower minimum.", "Against the structure on which the magnetic orders were first compared, the lowest one's relaxation strains the crystal by up to 2.0% and shifts atoms by up to 0.06 Å."]}, "run_times": {"this_property": ["r²SCAN+U relaxation in a fixed cell, 6 runs (20 atoms, 180 k-points, spin-polarised): from 26 s (1 step) to 86 s (6 steps) on 16 vCPUs (AMD EPYC), summing to 5.7 min.", "r²SCAN+U finite-difference Γ-point phonons with their ground state, 3 runs (20 atoms, 96 k-points, spin-polarised): 9.8 to 13 min each on 16 vCPUs (AMD EPYC), summing to 33 min.", "Together these used 10 vCPU-hours."]}}